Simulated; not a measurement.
{"formula": "YZrIn2", "space_group": "Cmmm", "property": "magnetic ground state among collinear orders", "method": {"name": "r²SCAN", "program": "dft", "known_error": "On metals with no moment on V to Ni or in an f shell in our tests, it told rightly whether a magnet has a net moment or is an antiferromagnet in 4 of 7, gave moments to 7 of 18 that have no magnetic order, and made weak magnets' moments several times too large. Its competing phases and elements may have used any of our builds. Put on one zero, their energies agreed within 0.13 meV per atom in nine of ten, but about one magnetic run in fifty ended in another state."}, "notes": ["The moments are spins alone, and a site's is that within a sphere whose radius is about 0.4 of its atom's shortest bond.", "r²SCAN can give a metal moments that are too large, or that the real one lacks, and can choose the wrong order."], "caution": "Some of these results are doubtful; see the notes after them.", "structure": {"cell": {"a": 6.574, "b": 8.938, "c": 3.264}, "sites": [["Y", "2a", 0, 0, 0], ["Zr", "2b", 0.5, 0, 0], ["In", "4f", 0.25, 0.25, 0.5]], "relaxed_in": "r²SCAN", "starting_structure": "a calculated one from the Alexandria database"}, "values": {"magnetic_order": "antiferromagnetic", "kind_of_order_is_decided_in_this_method": false, "net_moment_μB_per_formula_unit": 0.0, "site_moments_μB": {"Y": [0.27, -0.27], "Zr": [0.34, -0.34]}, "list_of_orders": [{"order": "the ground state's order (spins opposed in none of the Y–Y pairs at 3.27 Å, none of the Zr–Zr pairs at 3.27 Å, all of the Y–Zr pairs at 4.45 Å and all of the Zr–Zr pairs at 5.54 Å)", "energy_meV_per_magnetic_atom": -3.5}, {"order": "spins opposed in all of the Y–Y pairs at 3.27 Å, all of the Zr–Zr pairs at 3.27 Å, none of the Y–Zr pairs at 4.45 Å and none of the Zr–Zr pairs at 5.54 Å (0.5 μB on Zr)", "energy_meV_per_magnetic_atom": -2.9}, {"order": "parallel spins", "energy_meV_per_magnetic_atom": 0}]}, "ground_state": {"method": "r²SCAN", "program": "dft", "energy_above_hull_meV_per_atom": 64}, "notes_on_the_results": {"notes": ["By their coarse meshes of k-points, the list's energies can be several meV off.", "The magnetic order is undecided, since the lowest states are too close to rank with confidence. One of them has a net moment of 0.9 μB per formula unit, and the values are for another. Spins are parallel out to 3.29 Å, and opposed in all of the Y–Zr pairs at 4.47 Å and in none at 4.63 Å. The spins form alternating (010) layers, 4.5 Å apart.", "This is the lowest state found from 11 collinear starts. The list's distances and energies, per Y or Zr atom, are from rougher runs with fewer k-points, on the structure relaxed from parallel spins. With the two compared states relaxed and with the full k-points, this state lies 2.4 meV per Y or Zr atom below parallel spins. The list leaves out further states, from +0.3 up."]}}